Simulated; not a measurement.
{"series": "N adatoms on metals' bcc (110) faces", "what_changes": "the substrate's metal", "about": "These values are gathered from the members' own records, and the series may have further members that aren't given here. A pair of members is compared in the methods that have both. The methods disagree on it if two put it in opposite orders, each by more than any stated margin, and it's otherwise too close to tell if one is within that margin. Signs are counted likewise. A percentage is null where the mean size is within the margin. Agreement between methods doesn't show that they're right.", "quantities": [{"quantity": "barrier for hopping, in the easiest direction, in eV", "methods_and_checks": ["Plane-wave PAW in the DFT code. Sites and paths were searched on a learned potential that was corrected to each member's first method, and were converged in every semilocal one, while any hybrid's values are single points. A barrier for hopping is the highest saddle on the lowest route that was found from the adatom's lowest site to a copy of it, less that site's energy. On flat faces, mostly of metals, r²SCAN+rVV10's barriers have a median error of 26% against 87 measurements, which misses our mark of 20%."], "members": [{"member": "Fe(110)", "RPBE": 0.727, "r²SCAN+rVV10": 0.812}, {"member": "Nb(110)", "r²SCAN+rVV10": 1.281, "PBEsol": 1.292, "RPBE": 1.04}, {"member": "Mo(110)", "r²SCAN+rVV10": 0.794, "PBEsol": 0.793, "RPBE": 0.679}, {"member": "Ta(110)", "r²SCAN+rVV10": 1.552, "PBEsol": 1.519, "RPBE": 1.268}, {"member": "W(110)", "r²SCAN+rVV10": 0.766, "PBEsol": 0.714, "RPBE": 0.586}], "agreement": {"margin": 0.02, "r²SCAN+rVV10 against RPBE": {"on_each_member's_sign": {"agree": 5, "disagree": 0}, "on_each_pair's_order": {"agree": 9, "disagree": 0, "too_close_to_tell": 1}, "mean_difference": 0.181, "mean_absolute_difference_as_percent_of_the_mean_size": 21.0, "mean_absolute_difference_in_changes_between_members_as_percent_of_their_mean_size": 30.4}, "PBEsol against RPBE": {"on_each_member's_sign": {"agree": 4, "disagree": 0}, "on_each_pair's_order": {"agree": 6, "disagree": 0}, "mean_difference": 0.186, "mean_absolute_difference_as_percent_of_the_mean_size": 20.9, "mean_absolute_difference_in_changes_between_members_as_percent_of_their_mean_size": 22.3}}}, {"quantity": "adsorption energy, in eV", "methods_and_checks": ["Plane-wave PAW in the DFT code. Sites and paths were searched on a learned potential that was corrected to each member's first method, and were converged in every semilocal one, while any hybrid's values are single points. An adsorption energy is from the clean slab and the free atom, and is negative where the atom binds. Against 26 measured adsorption energies of metal atoms, nearly all on metals, r²SCAN+rVV10's median error is 26% (0.53 eV; always guessing the measured median gives 15%), and it binds too strongly in 21. That misses our mark of 10%."], "members": [{"member": "Fe(110)", "RPBE": -6.197, "r²SCAN+rVV10": -6.246}, {"member": "Nb(110)", "r²SCAN+rVV10": -7.718, "PBEsol": -8.16, "RPBE": -7.257}, {"member": "Mo(110)", "r²SCAN+rVV10": -6.741, "PBEsol": -7.344, "RPBE": -6.488}, {"member": "Ta(110)", "r²SCAN+rVV10": -8.328, "PBEsol": -8.721, "RPBE": -7.791}, {"member": "W(110)", "r²SCAN+rVV10": -6.976, "PBEsol": -7.491, "RPBE": -6.637}], "agreement": {"margin": 0.02, "all methods": {"on_each_member's_sign": {"agree": 5, "disagree": 0}, "on_each_pair's_order": {"agree": 10, "disagree": 0}}, "r²SCAN+rVV10 against RPBE": {"on_each_member's_sign": {"agree": 5, "disagree": 0}, "on_each_pair's_order": {"agree": 10, "disagree": 0}, "mean_difference": -0.328, "mean_absolute_difference_as_percent_of_the_mean_size": 4.8, "mean_absolute_difference_in_changes_between_members_as_percent_of_their_mean_size": 29.9}, "PBEsol against RPBE": {"on_each_member's_sign": {"agree": 4, "disagree": 0}, "on_each_pair's_order": {"agree": 6, "disagree": 0}, "mean_difference": -0.886, "mean_absolute_difference_as_percent_of_the_mean_size": 12.6, "mean_absolute_difference_in_changes_between_members_as_percent_of_their_mean_size": 6.1}}}]}